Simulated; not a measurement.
{"formula": "Zr12PdZn3", "space_group": "P4/mmm", "property": "relaxed structure and formation energy", "method": {"name": "r²SCAN", "program": "dft", "known_error": "On alloys and other crystals with few anions or none in our tests, it missed measured formation enthalpies by 0.05 eV per atom and volumes by 1.5% on average. Its competing phases and elements may have used any of our builds. Put on one zero, their energies agreed within 0.13 meV per atom in nine of ten, but about one magnetic run in fifty ended in another state."}, "notes": ["A learned potential took the relaxation's first steps, and DFT finished it. No distortion of lower symmetry was looked for, except any that an order of spins or orbitals brings, so the crystal may be unstable against one.", "The hull is built from a list of measured and predicted phases of these elements, in the same method. Most of those were relaxed by a learned potential and then loosely by DFT, which in a few left the potential's cell as it was.", "In our tests the cohesive energies of 22 transition metals missed by 0.4 eV per atom on average, and a compound carries its elements' errors in proportion.", "The states at the Fermi level are averaged over about 0.1 eV.", "A label such as Zr1 counts that element's sites, in the structure's order.", "The formation energy is relative to ω-Zr (lower in r²SCAN than its usual form), fcc Pd (ferromagnetic in r²SCAN, unlike the real metal; the moments lower that metal by about 10 meV per Pd atom) and hcp Zn.", "Our list of phases has no other structure of this formula, so none was compared."], "values": {"formation_energy_eV_per_atom": -0.133, "energy_above_hull_meV_per_atom": 82, "cohesive_energy_eV_per_atom": 4.93, "band_gap_eV": 0.0, "states_at_fermi_level_per_eV_per_atom": 0.95, "unenhanced_sommerfeld_coefficient_mJ_per_K2_per_mol_of_atoms": 2.24, "density_g_per_cm3": 7.09, "volume_Å3_per_atom": 20.45, "magnetic_order": "none", "dimensions_of_bonding": 3, "is_polar": false, "nearest_neighbours_Å": {"Zr–Zr": 3.05, "Zr–Pd": 3.06, "Zr–Zn": 3.06}, "neighbours": {"Zr1": "4 Pd at 3.06 Å and 8 Zr at 3.10 Å [cuboctahedron]", "Zr2, Zr3 and Zr5": "4 Zn at 3.06 to 3.07 Å and 8 Zr at 3.05 to 3.08 Å [cuboctahedron]", "Zr4": "8 Zr (2 at 3.05, 4 at 3.06 and 2 at 3.10 Å), 2 Zn at 3.06 Å and 2 Pd at 3.10 Å [cuboctahedron]", "Pd": "12 Zr (4 at 3.06 and 8 at 3.10 Å) [cuboctahedron]", "Zn1 and Zn2": "12 Zr at 3.06 to 3.07 Å [cuboctahedron]"}, "lowest_mixture_of_other_formulas": [{"formula": "Zr4PdZn", "space_group": "P4/mmm", "share_of_atoms": 0.375, "formation_energy_eV_per_atom": -0.359, "structure_is_by_analogy": true}, {"formula": "Zr", "share_of_atoms": 0.375}, {"formula": "ZrZn", "space_group": "Pm-3m", "share_of_atoms": 0.25, "formation_energy_eV_per_atom": -0.322, "structure_is_from": "the Materials Project"}], "energy_above_that_mixture_meV_per_atom": 82}, "structure": {"cell": {"a": 4.324, "c": 17.497}, "sites": [["Zr", "1a", 0, 0, 0], ["Zr", "1b", 0, 0, 0.5], ["Zr", "2g", 0, 0, 0.2501], ["Zr", "4i", 0, 0.5, 0.1271], ["Zr", "4i", 0, 0.5, 0.3758], ["Pd", "1c", 0.5, 0.5, 0], ["Zn", "1d", 0.5, 0.5, 0.5], ["Zn", "2h", 0.5, 0.5, 0.2509]], "relaxed_in": "r²SCAN", "before_relaxation": {"source": "a calculated one from the Alexandria database", "space_group": "P4/mmm", "cell": {"a": 4.338, "c": 17.573}, "sites": [["Zr", "1a", 0, 0, 0], ["Zr", "1b", 0, 0, 0.5], ["Zr", "2g", 0, 0, 0.2501], ["Zr", "4i", 0, 0.5, 0.1271], ["Zr", "4i", 0, 0.5, 0.3758], ["Pd", "1c", 0.5, 0.5, 0], ["Zn", "1d", 0.5, 0.5, 0.5], ["Zn", "2h", 0.5, 0.5, 0.251]]}}, "notes_on_the_results": {"notes": ["No lower state came from starting with parallel or opposed spins."]}, "run_times": {"relaxation_and_ground_state": ["The learned potential PET-MAD, first guess at the structure, which DFT may not use (16 atoms): 9 s on 4 vCPUs (Intel Xeon).", "r²SCAN single point, 16 runs (16 atoms): from 14 s (128 k-points, light settings) to 74 s (98 k-points, spin-polarised, light settings) on 4 vCPUs, summing to 9.7 min.", "r²SCAN single point, 5 runs: from 11 s (16 atoms, 98 k-points, spin-polarised, light settings) to 82 s (32 atoms, 49 k-points, spin-polarised, light settings) on 16 vCPUs, summing to 2.3 min.", "r²SCAN relaxation (16 atoms, 144 k-points, 4 steps): 19 s on 16 vCPUs (Intel Xeon).", "r²SCAN single point with band energies (16 atoms, 243 k-points, bands at 100 k-points): 27 s on 16 vCPUs (Intel Xeon).", "Together these used 88 vCPU-minutes."]}}